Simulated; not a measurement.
{"material": "Al0.67Sc0.33N with Zn on 4.17% of the cation sites and Ti on 4.17% of the cation sites, stress-free", "series": ["Wurtzites with 2 Zn on cation sites and 2 Ti on cation sites, in a cell of 48 formula units, stress-free: the host changes", "Al0.67Sc0.33N with 2 X on cation sites and 2 Ti on cation sites, in a cell of 48 formula units, stress-free: the element X changes", "Al0.67Sc0.33N with n Zn on cation sites and n Ti on cation sites, in a cell of 48 formula units, stress-free: the number n changes", "Al0.67Sc0.33N with 2 Zn on cation sites and 2 X on cation sites, in a cell of 48 formula units, stress-free: the element X changes"], "method": "Plane-wave PAW DFT in our DFT code, with static nuclei, in a neutral periodic cell of 48 formula units, Al28Sc16Ti2Zn2N48. Structures were searched with the learned potential PET-MAD, which also proposed the steps, and relaxed on r²SCAN+rVV10's forces at the k-point (¼, ¼, ¼). Values in r²SCAN, PBEsol and LDA are each relaxed again in that functional, on its own lattice, and HSE06's are single points on the r²SCAN+rVV10 structures. Energies, gaps and charges are taken on four k-points that include Γ, after a search for lower electronic states, which also tries spin in the main method, and in the others if the gap is narrow. A gap is between the last filled and the first empty level there, a defect's included. The smooth cutoff is centred at 570 eV, or 510 eV in HSE06. The cell's size and c/a are free, and it keeps its hexagonal or cubic shape. The cations are in one fixed quasi-random arrangement. Coordinations are Hoppe's effective ones, with their weighted bond lengths. The layered structure is the wurtzite's own cell, relaxed with each column's mean buckling held at zero, so it needn't be a minimum. Rock salt and zinc blende have a quasi-random arrangement of their own. Two cells' levels are lined up by the mean electrostatic potential at their N atoms. There is no vibrational, surface or interface energy.", "known_errors": ["The checks against measurements give mean differences, for r²SCAN+rVV10 unless another method is named. Our marks were set beforehand. A value's is in brackets, and changes between compositions or stresses have to be within 50% of their size, with 80% going the right way.", "The lattice constant a, against AlScN and GaScN films: 0.8% off on 13 values (mark 1%); the changes are 31% off; 9 of 9 go the right way. This met our marks.", "The ratio c/a, against AlScN, AlBN, GaScN and ZnMgO films: 0.9% off on 20 values (mark 1.5%); the changes are 33% off; 12 of 12 go the right way. This met our marks.", "The HSE06 gap, against AlScN, AlBN, AlYN and ZnMgO films: 12% off on 13 values (mark 10%); the changes are 39% off; 7 of 8 go the right way. This missed our marks.", "The dopant's share past which rock salt is lower than wurtzite, against where it first appears in films: 33% off on 4 values (mark 25%). This missed our marks. It's 49% against 35 to 40% in AlScN, 37% against 58% in ZnMgO, and 19% against 30% in AlCrN.", "Other dopants weren't checked, nor the effects of vacancies or strain.", "VASP's r²SCAN+rVV10 differs by 1% on 7 energies (of 339 meV per formula unit on average).", "In undoped crystals, on 33 energies (of 350 meV per formula unit on average), the differences from the RPA are 3% for r²SCAN+rVV10, 5% for r²SCAN, 9% for PBEsol, 6% for LDA and 4% for HSE06.", "A doped cell's stress-free phases are searched twice, the second time harder. So a lower form may remain.", "Another quasi-random arrangement of the dopants changed 36 energies between phases by 5% on average, and 27 meV per formula unit at most."], "energy_over_the_wurtzite_phase_meV_per_formula_unit": {"layered hexagonal (held flat)": {"r²SCAN+rVV10": 51.4, "r²SCAN": 62.2, "PBEsol": 20.7, "LDA": 10.5, "HSE06": 50.8, "methods_agree_on_the_sign": "yes"}, "rock salt": {"r²SCAN+rVV10": 88.0, "r²SCAN": 134.6, "PBEsol": 21.1, "LDA": -2.8, "HSE06": 100.2, "methods_agree_on_the_sign": "no"}, "zinc blende": {"r²SCAN+rVV10": 108.8, "r²SCAN": 107.2, "PBEsol": 104.0, "LDA": 108.8, "HSE06": 112.1, "methods_agree_on_the_sign": "yes"}}, "lowest_of_these": {"r²SCAN+rVV10": "wurtzite", "r²SCAN": "wurtzite", "PBEsol": "wurtzite", "LDA": "rock salt", "HSE06": "wurtzite"}, "changes": {"from": "AlN with Sc on 33.3% of the cation sites, stress-free", "the layered hexagonal (held flat) phase's energy over the wurtzite phase's, in meV per formula unit": {"r²SCAN+rVV10": -24.2, "r²SCAN": -24.1, "PBEsol": -20.0, "LDA": -20.5, "HSE06": -23.3, "methods_agree_on_the_sign": "yes"}, "the rock salt phase's energy over the wurtzite phase's, in meV per formula unit": {"r²SCAN+rVV10": -13.9, "r²SCAN": -12.8, "PBEsol": -5.3, "LDA": -6.1, "HSE06": -8.8, "methods_agree_on_the_sign": "yes"}, "the zinc blende phase's energy over the wurtzite phase's, in meV per formula unit": {"r²SCAN+rVV10": 5.2, "r²SCAN": 5.1, "PBEsol": 5.1, "LDA": 5.6, "HSE06": 5.2, "methods_agree_on_the_sign": "yes"}, "the wurtzite phase's gap, in eV": {"r²SCAN+rVV10": -0.99, "r²SCAN": -1.03, "PBEsol": -0.78, "LDA": -0.76, "HSE06": -0.98, "methods_agree_on_the_sign": "yes"}, "the wurtzite phase's last filled and first empty levels, in eV": {"HSE06": [0.4, -0.58]}}, "phases": {"wurtzite": {"search": "PET-MAD relaxed 51 starts, of which 51 kept this phase, and r²SCAN+rVV10 refined 2.", "r²SCAN+rVV10": {"a_A": 3.279, "c_A": 4.996, "c_over_a": 1.524, "mean_u": 0.3963, "least_and_most_buckling_of_a_column_A": [0.33, 0.62], "volume_per_cation_site_A3": 23.26, "by_element": {"Al": {"coordination": 4.0, "bond_A": 1.906, "bader_charge_e": 2.49}, "Sc": {"coordination": 4.0, "bond_A": 2.075, "bader_charge_e": 1.88}, "Ti": {"coordination": 3.9, "bond_A": 1.935, "bader_charge_e": 2.03}, "Zn": {"coordination": 3.9, "bond_A": 2.036, "bader_charge_e": 1.08}, "N": {"coordination": 3.8, "bond_A": 1.952, "bader_charge_e": -2.21}}}, "r²SCAN": {"a_A": 3.281, "c_A": 5.017}, "PBEsol": {"a_A": 3.286, "c_A": 4.967}, "LDA": {"a_A": 3.263, "c_A": 4.906}, "gap_eV": {"r²SCAN+rVV10": 2.71, "r²SCAN": 2.72, "PBEsol": 2.41, "LDA": 2.38, "HSE06": 3.6}}, "layered hexagonal (held flat)": {"r²SCAN+rVV10": {"a_A": 3.441, "c_A": 4.301, "c_over_a": 1.25, "mean_u": 0.5, "least_and_most_buckling_of_a_column_A": [0.0, 0.0], "volume_per_cation_site_A3": 22.06, "by_element": {"Al": {"coordination": 4.5, "bond_A": 1.975, "bader_charge_e": 2.51}, "Sc": {"coordination": 4.8, "bond_A": 2.112, "bader_charge_e": 1.88}, "Ti": {"coordination": 4.8, "bond_A": 1.997, "bader_charge_e": 2.07}, "Zn": {"coordination": 4.3, "bond_A": 2.089, "bader_charge_e": 1.09}, "N": {"coordination": 4.5, "bond_A": 2.019, "bader_charge_e": -2.22}}}, "r²SCAN": {"a_A": 3.446, "c_A": 4.308}, "PBEsol": {"a_A": 3.445, "c_A": 4.289}, "LDA": {"a_A": 3.418, "c_A": 4.249}, "gap_eV": {"r²SCAN+rVV10": 1.43, "r²SCAN": 1.44, "PBEsol": 1.1, "LDA": 1.06, "HSE06": 2.27}, "last_filled_and_first_empty_levels'_shifts_from_the_wurtzite_phase_eV": {"HSE06": [0.96, -0.38]}}, "rock salt": {"search": "PET-MAD relaxed 51 starts, of which 51 kept this phase, and r²SCAN+rVV10 refined 2.", "r²SCAN+rVV10": {"a_A": 4.231, "volume_per_cation_site_A3": 18.94, "by_element": {"Al": {"coordination": 5.8, "bond_A": 2.072, "bader_charge_e": 2.52}, "Sc": {"coordination": 5.9, "bond_A": 2.165, "bader_charge_e": 1.89}, "Zn": {"coordination": 5.8, "bond_A": 2.179, "bader_charge_e": 1.15}, "Ti": {"coordination": 5.8, "bond_A": 2.074, "bader_charge_e": 2.1}, "N": {"coordination": 5.8, "bond_A": 2.102, "bader_charge_e": -2.24}}}, "r²SCAN": {"a_A": 4.238}, "PBEsol": {"a_A": 4.228}, "LDA": {"a_A": 4.193}, "gap_eV": {"r²SCAN+rVV10": 1.33, "r²SCAN": 1.36, "PBEsol": 0.96, "LDA": 0.89, "HSE06": 2.21}, "last_filled_and_first_empty_levels'_shifts_from_the_wurtzite_phase_eV": {"HSE06": [0.84, -0.55]}}, "zinc blende": {"search": "PET-MAD relaxed 51 starts, of which 51 kept this phase, and r²SCAN+rVV10 refined 2.", "r²SCAN+rVV10": {"a_A": 4.548, "volume_per_cation_site_A3": 23.52, "by_element": {"Al": {"coordination": 4.0, "bond_A": 1.911, "bader_charge_e": 2.48}, "Sc": {"coordination": 4.0, "bond_A": 2.072, "bader_charge_e": 1.86}, "Zn": {"coordination": 4.0, "bond_A": 2.041, "bader_charge_e": 1.05}, "Ti": {"coordination": 4.0, "bond_A": 1.929, "bader_charge_e": 2.02}, "N": {"coordination": 3.8, "bond_A": 1.955, "bader_charge_e": -2.2}}}, "r²SCAN": {"a_A": 4.555}, "PBEsol": {"a_A": 4.548}, "LDA": {"a_A": 4.51}, "gap_eV": {"r²SCAN+rVV10": 2.57, "r²SCAN": 2.6, "PBEsol": 2.19, "LDA": 2.18, "HSE06": 3.31}, "last_filled_and_first_empty_levels'_shifts_from_the_wurtzite_phase_eV": {"HSE06": [0.22, -0.08]}}}, "r²SCAN+rVV10_structure_of_the_wurtzite_phase": {"cell_A": [[9.837, 0.0, 0.0], [0.0, 11.358, 0.0], [0.0, 0.0, 9.991]], "fractional_positions": {"Al": "0.9992 0.0074 0.0024; 0.1657 0.2419 0.0028; 0.9972 0.1601 0.2511; 0.9933 0.0059 0.5037; 0.1537 0.2510 0.5002; 0.9943 0.1632 0.7551; 0.1585 0.9265 0.2568; 0.9913 0.4977 0.5069; 0.9957 0.6753 0.7416; 0.1604 0.9207 0.7504; 0.3334 0.1691 0.2624; 0.5065 0.4076 0.2609; 0.5108 0.2483 0.5009; 0.3400 0.4967 0.0103; 0.5019 0.7495 0.9995; 0.5099 0.9201 0.2587; 0.5132 0.7513 0.5049; 0.5043 0.9131 0.7467; 0.8346 0.2418 0.9999; 0.6690 0.1612 0.2579; 0.6735 0.9976 0.5042; 0.8324 0.2442 0.5036; 0.6726 0.1603 0.7495; 0.8361 0.9218 0.2578; 0.6742 0.5040 0.5017; 0.8294 0.7519 0.5069; 0.6713 0.6739 0.7541; 0.8380 0.9218 0.7474", "Sc": "0.1592 0.4100 0.2430; 0.9932 0.4985 0.9861; 0.1594 0.7549 0.0041; 0.1574 0.7539 0.4860; 0.3322 0.9984 0.0055; 0.5023 0.2525 0.0021; 0.3363 0.9984 0.4843; 0.3323 0.1631 0.7355; 0.5065 0.4177 0.7432; 0.3401 0.6727 0.2412; 0.3329 0.4955 0.4844; 0.3336 0.6721 0.7474; 0.6693 0.9977 0.9962; 0.8301 0.4095 0.2535; 0.8344 0.7566 0.9922; 0.6715 0.6689 0.2444", "Ti": "0.1641 0.4125 0.7517; 0.8305 0.4110 0.7417", "Zn": "0.9930 0.6708 0.2574; 0.6612 0.5013 0.0020", "N": "0.9974 0.0025 0.1941; 0.1651 0.2308 0.1937; 0.9942 0.1672 0.4432; 0.1450 0.4116 0.4526; 0.9996 0.0055 0.6929; 0.1462 0.2522 0.6919; 0.0009 0.1694 0.9447; 0.1795 0.4072 0.9483; 0.9930 0.5029 0.1883; 0.1648 0.7661 0.2148; 0.9813 0.6569 0.4665; 0.1481 0.9312 0.4432; 0.9990 0.5022 0.7070; 0.1552 0.7599 0.7011; 0.9996 0.6665 0.9274; 0.1540 0.9283 0.9406; 0.3373 0.0032 0.2261; 0.5020 0.2439 0.2151; 0.3306 0.1857 0.4578; 0.5191 0.4108 0.4559; 0.3338 0.9844 0.6967; 0.5174 0.2413 0.6915; 0.3250 0.1697 0.9430; 0.4901 0.4214 0.9440; 0.3455 0.4873 0.2074; 0.5054 0.7691 0.1870; 0.3487 0.6748 0.4554; 0.5209 0.9103 0.4471; 0.3197 0.4933 0.6936; 0.5151 0.7539 0.6931; 0.3393 0.6597 0.9657; 0.4975 0.9051 0.9346; 0.6696 0.0021 0.2066; 0.8328 0.2332 0.1907; 0.6712 0.1621 0.4490; 0.8323 0.4104 0.4686; 0.6695 0.9984 0.6973; 0.8338 0.2402 0.6932; 0.6771 0.1695 0.9368; 0.8254 0.3982 0.9290; 0.6564 0.4904 0.2044; 0.8360 0.7683 0.1967; 0.6710 0.6665 0.4549; 0.8361 0.9180 0.4512; 0.6820 0.5131 0.6928; 0.8321 0.7577 0.7002; 0.6573 0.6704 0.9419; 0.8484 0.9301 0.9338"}}, "run_times": ["one phase's search with PET-MAD, and its r²SCAN+rVV10 relaxations in our DFT code, 6 runs (96 atoms): 129 to 417 s each on 8 vCPUs (Intel Xeon).", "one route's r²SCAN+rVV10 relaxations and elastic bands in our DFT code, with starts and steps from PET-MAD (96 atoms): 1,600 s on 8 vCPUs (Intel Xeon).", "r²SCAN+rVV10 single points in our DFT code, with a search for lower electronic states and Bader charges (96 atoms): 925 s on 8 vCPUs (Intel Xeon).", "the phases, bands and saddle relaxed again in r²SCAN, in our DFT code, with steps from PET-MAD (96 atoms): 858 s on 8 vCPUs (Intel Xeon).", "r²SCAN single points in our DFT code, with a search for lower electronic states (96 atoms): 486 s on 8 vCPUs (Intel Xeon).", "the phases, bands and saddle relaxed again in PBEsol, in our DFT code, with steps from PET-MAD (96 atoms): 853 s on 8 vCPUs (Intel Xeon).", "PBEsol single points in our DFT code, with a search for lower electronic states (96 atoms): 84 s on 8 vCPUs (Intel Xeon).", "the phases, bands and saddle relaxed again in LDA, in our DFT code, with steps from PET-MAD (96 atoms): 524 s on 8 vCPUs (AMD EPYC).", "LDA single points in our DFT code, with a search for lower electronic states (96 atoms): 65 s on 8 vCPUs (AMD EPYC 9755).", "HSE06 single points in our DFT code, with a search for lower electronic states (96 atoms): 43 s on one H100."]}